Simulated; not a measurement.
{"formula": "Ba3ZrRuO7", "space_group": "I4mm", "property": "surface energy and work function", "of": {"face": "(1 0 3)", "terminations": ["O, with Ba at 0.34 Å and ZrO at 1.05 Å beneath it as cut", "O, with RuO at 0.99 Å beneath it as cut"]}, "method": {"name": "r²SCAN on a slab", "program": "dft", "known_error": "In our r²SCAN tests on four faces of Fe and Ni, work functions were 0.25 to 1.0 eV too low, and Fe's mean surface energy matched measurement; other magnets' are untested."}, "notes": ["The slab was started in the crystal's magnetic order, and no other was tried at the face.", "The surface stress is rough: in our test on one face of a metal, it went from 0.8 to 1.9 N/m with the mesh and the thickness.", "The moments are sizes, for each element's outermost atoms, however deep those lie. Each is within a sphere whose radius is about 0.4 of its atom's shortest bond, so a change in that bond at the face changes the value by that alone.", "The cut isn't flat, but goes round some atoms.", "The cut breaks 27.3 Ba–O (2.66 to 2.99 Å), 2.0 Ru–O (2.06 Å) and 2.0 Zr–O (2.06 Å) bonds per nm², for the two new faces together.", "The slab's two sides differ, so its energy and stress are their means, and any pair of numbers is in the order of the terminations.", "The slab is bare and stoichiometric. A learned potential (PET-OMat) chose its cut and starting positions, from which r²SCAN relaxed it, with its middle held. A reconstruction may have been missed, and no other thickness was tried.", "The remaining notes are on the crystal's structure and ground state.", "Without a U, r²SCAN can turn an insulating oxide or halide with moments into a metal.", "r²SCAN can give a metal moments that are too large, or that the real one lacks, and can choose the wrong order."], "caution": "The crystal's structure or ground state is in some doubt; see the notes after the results.", "values": {"mean_surface_energy_J_per_m2": 1.28, "work_function_eV": [2.15, 5.12], "mean_tensile_surface_stress_averaged_over_directions_N_per_m": 0.6, "outer_atoms_move_out_from_slab_middle_A": [{"O": -0.4}, {"O": -0.32}], "moment_within_spheres_of_topmost_atoms_μB": [{"Ru": 0.66}, {"Ru": 1.76}], "their_moment_within_spheres_in_the_crystal_μB": [{"Ru": 1.11}, {"Ru": 1.11}]}, "structure": {"cell": {"a": 4.124, "c": 21.536}, "sites": [["Ba", "2a", 0, 0, 0], ["Ba", "2a", 0, 0, 0.1763], ["Ba", "2a", 0, 0, 0.369], ["Zr", "2a", 0, 0, 0.7773], ["Ru", "2a", 0, 0, 0.5845], ["O", "2a", 0, 0, 0.4925], ["O", "2a", 0, 0, 0.6775], ["O", "2a", 0, 0, 0.8748], ["O", "4b", 0, 0.5, 0.0853], ["O", "4b", 0, 0.5, 0.2765]], "relaxed_in": "r²SCAN", "starting_structure": "a calculated one, made by putting other elements into a structure from the Materials Project or the Crystallography Open Database and relaxing it with the learned potential PET-OMat", "slab": {"atoms": 48, "thickness_A": 14.3, "surface_cell": {"a": 4.13, "b": 12.59, "gamma": 80.6}}}, "ground_state": {"method": "r²SCAN", "program": "dft", "energy_above_hull_meV_per_atom": 22, "magnetic_order": "antiferromagnetic", "kind_of_order_is_decided_in_this_method": false}, "notes_on_the_results": {"notes": ["Another cut of this face gives 1.25 J/m², as the mean of its two sides.", "The remaining notes are on the crystal's structure and ground state.", "The magnetic order is undecided, since the lowest states are too close to rank with confidence.", "In its magnetic order, a distortion shifts atoms by up to 0.01 Å, which is averaged out in the structure that is given.", "The ground state leaves out spin–orbit coupling, which is strong on Ru, and can change or remove the moments, and with them the order and any gap."]}, "run_times": {"this_property": ["The learned potential PET-OMat, first guess at the structure, which DFT may not use (24 atoms): 12 s on 4 vCPUs (AMD EPYC).", "The learned potential PET-OMat, screening and relaxations of candidate slabs, 4 runs: from 79 s (at most 96 atoms, 1 face) to 5.1 min (at most 96 atoms, 8 faces) on 16 vCPUs, summing to 12 min.", "r²SCAN relaxation in a fixed cell, 6 runs (spin-polarised, cell with vacuum): from 63 s (24 atoms, 45 k-points, 5 steps) to 42 min (96 atoms, 20 k-points, 10 steps) on 16 vCPUs (Intel Xeon), summing to 1.9 h.", "r²SCAN single point, 11 runs (spin-polarised): from 2.8 min (24 atoms, 98 k-points, cell with vacuum) to 52 min (96 atoms, 35 k-points, cell with vacuum) on 16 vCPUs (Intel Xeon), summing to 2.3 h.", "Together these used 71 vCPU-hours.", "These runs were for 6 cuts of its faces together."]}}